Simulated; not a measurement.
{"formula": "Ba7H12I2", "space_group": "P-6", "property": "effective masses", "method": {"name": "r²SCAN without spin–orbit coupling or phonons, as the bare bands' conductivity masses, averaged over each edge's carriers at 300 K", "program": "The DFT code and BoltzTraP2 26.3.1", "known_error": "In our tests against HSE06 with spin–orbit coupling, r²SCAN's mean masses were 8% off for the electrons of 12 semiconductors and 13% off for the holes of nine, which were mostly too light."}, "notes": ["A carrier's mass is the harmonic mean over directions.", "The distance to the next band is the least at one k-point, among the states within 0.1 eV of the edge.", "Spin–orbit coupling on its heavy atoms can change the masses markedly.", "Spin–orbit coupling splits a degenerate valence top, and can make the holes' density-of-states mass lighter.", "Coordinates of k are in the reciprocal axes of the conventional cell.", "The remaining notes are on the crystal's structure and ground state.", "The gap in r²SCAN is typically 20 to 30% too narrow, by our tests."], "values": {"electron_mass_mₑ": 1.4, "electron_masses_by_direction_mₑ": {"in the ab plane": 2.4, "along c": 0.78}, "electron_density_of_states_mass_mₑ": 3.7, "effective_density_of_conduction_states_at_300_K_per_cm3": 1.8e+20, "conduction_bottom_at": "near k = (0.31, 0.31, 0.31)", "distance_to_the_next_conduction_band_eV": 0.02, "hole_mass_mₑ": 1.8, "hole_masses_by_direction_mₑ": {"in the ab plane": 3.8, "along c": 0.85}, "hole_density_of_states_mass_mₑ": 3.3, "effective_density_of_valence_states_at_300_K_per_cm3": 1.5e+20, "valence_top_at": "Γ", "distance_to_the_next_valence_band_eV": 0.0}, "structure": {"cell": {"a": 10.816, "c": 4.413}, "sites": [["Ba", "1a", 0, 0, 0], ["Ba", "3j", 0.4015, 0.0897, 0], ["Ba", "3k", 0.0998, 0.7149, 0.5], ["H", "3j", 0.1278, 0.2731, 0], ["H", "3j", 0.4237, 0.3582, 0], ["H", "3k", 0.0538, 0.441, 0.5], ["H", "3k", 0.2096, 0.0958, 0.5], ["I", "1c", "1/3", "2/3", 0], ["I", "1f", "2/3", "1/3", 0.5]], "relaxed_in": "r²SCAN", "starting_structure": "a calculated one from the Alexandria database"}, "ground_state": {"method": "r²SCAN", "program": "dft", "energy_above_hull_meV_per_atom": 5, "magnetic_order": "none"}, "notes_on_the_results": {"notes": ["Two bands meet at the valence top, to within 5 meV."]}, "run_times": {"this_property": ["r²SCAN single point with band energies, 5 runs (21 atoms, 45 k-points): from 10 s (bands at 24 k-points) to 87 s (bands at 320 k-points) on 16 vCPUs (Intel Xeon), summing to 3.4 min.", "r²SCAN single point with band energies (21 atoms, 45 k-points, bands at 1 k-point): 15 s on 4 vCPUs (Intel Xeon).", "BoltzTraP2, band interpolation and Boltzmann transport (21 atoms, 9 bands, 377 irreducible k-points): 4 s on 4 vCPUs (Intel Xeon).", "Together these used 55 vCPU-minutes."]}}